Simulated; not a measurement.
{"formula": "Y3C4", "space_group": "P4/mnc", "property": "lattice thermal conductivity", "of": {"temperature_K": 600}, "method": {"name": "the phonons' Boltzmann equation with three-phonon, four-phonon and isotope scattering but none by electrons, and wave-like tunnelling between branches, on forces from r²SCAN", "program": "The DFT code, phono3py 4.13 and FourPhonon 1.3, with our own scripts for the force constants", "known_error": "In our test on six metals, against the lattice's part in published calculations that have the electrons' scattering, three came within 15% and three were about 2 to 4 times too high, and four carbides and nitrides that we checked for their high values were 4 to 9 times too high."}, "notes": ["The conductivity is a mean over directions, for the perfect lattice as it is at 0 K, whether or not that survives to this temperature.", "The force constants were fitted to the forces in 20 randomly displaced supercells, without the long-range forces of Born charges, which need a gap.", "In r²SCAN the crystal has no gap, or one of under 0.1 eV. Heat that electrons carry, which is most of a good metal's, is left out, and so is their scattering of phonons. In our test, InAs, InSb and black phosphorus, whose calculated gaps are under 0.1 eV, came within 13% of their measured conductivities. Cu, TiC and θ-TaN came within 15% of the lattice's part in published calculations that have that scattering, but W was 4 times as high. Al was about 2 to 3.5 times as high as published even without it. TiN, HfN, TaC and NbC, which were checked for their high values, were 4 to 9 times as high as published lattice parts.", "The strongest bonds set the cubic forces' share, which says little of a loosely held atom.", "The carriers' medians are weighted by the heat that each mode carries, and that of the free path needn't be the product of the other two. These medians follow whichever modes still carry the heat, so more scattering can raise them.", "Branches are counted from the lowest at each wavevector.", "The phonons' mesh has 75 wavevectors, and a listed mode's share of the heat is that of all its equivalent wavevectors together. The modes nearest Γ also stand for the longer waves that the mesh misses, so their shares, and those of the lowest frequencies, depend on the mesh. The four-phonon rates are sampled at random, so the lifetime and share of a mode that is scattered mostly that way can be far off.", "Tunnelling between branches is in the conductivity, and is left out of the shares of the heat and of the medians.", "The grains' walls are taken to scatter every phonon. The values by axis within one grain have the bulk crystal's tunnelling.", "An element's sites are numbered in the order in which the structure lists them.", "The heat capacity and the diffusivity too are the vibrations' alone.", "The supercells' electrons are smeared by 0.2 eV, which weakens any anomaly that comes from the Fermi surface.", "Wavevectors q are in the reciprocal axes of the conventional cell."], "caution": "Some of these results are doubtful; see the notes after them.", "values": {"conductivity_W_per_m_K": 1.9, "conductivity_by_axis_W_per_m_K": {"a": 2.0, "b": 2.0, "c": 1.6}, "isotopically_pure_conductivity_W_per_m_K": 1.9, "conductivity_in_100_nm_grains_W_per_m_K": 1.6, "conductivity_by_axis_within_one_100_nm_grain_W_per_m_K": {"a": 1.7, "b": 1.7, "c": 1.3}, "frequency_below_which_heat_is_carried_in_100_nm_grains_cm-1": {"50%": 66, "90%": 197}, "percent_of_heat_by_the_lowest_three_branches_in_100_nm_grains": 50, "lattice_thermal_diffusivity_mm2_per_s": 0.75, "isochoric_heat_capacity_MJ_per_m3_K": 2.49, "heat_carriers": {"median_free_path_nm": 16, "median_speed_km_per_s": 3.4, "median_lifetime_ps": 4.6, "percent_of_heat_capacity_that_carries_half_the_heat": 0.42}, "frequency_below_which_heat_is_carried_cm-1": {"50%": 61, "90%": 167}, "percent_of_heat_by_frequency_cm-1": {"0 to 50": 33, "50 to 100": 45, "100 to 150": 10, "150 to 200": 4, "200 to 250": 2, "250 to 300": 0, "300 to 350": 2, "over 350": 4}, "percent_of_heat_by_branch": {"1": 18, "2": 24, "3": 14, "4": 10, "5": 7, "6": 1, "7 to 210": 25}, "modes_that_carry_the_most_heat": [{"branch": 3, "at": "q = (1/5, 0, 0)", "equivalent_wavevectors": 4, "frequency_cm-1": 55, "speed_km_per_s": 6.3, "lifetime_ps": 6.8, "percent_of_heat": 8.8}, {"branch": 2, "at": "q = (1/5, 0, 0)", "equivalent_wavevectors": 4, "frequency_cm-1": 34, "speed_km_per_s": 4.0, "lifetime_ps": 14, "percent_of_heat": 7.7}, {"branch": 1, "at": "q = (1/5, 0, 1/3)", "equivalent_wavevectors": 8, "frequency_cm-1": 41, "speed_km_per_s": 3.8, "lifetime_ps": 8.5, "percent_of_heat": 6.4}, {"branch": 4, "at": "q = (1/5, 1/5, 0)", "equivalent_wavevectors": 4, "frequency_cm-1": 75, "speed_km_per_s": 5.5, "lifetime_ps": 7.1, "percent_of_heat": 5.9}, {"branch": 5, "at": "q = (1/5, 0, 1/3)", "equivalent_wavevectors": 8, "frequency_cm-1": 65, "speed_km_per_s": 5.2, "lifetime_ps": 3.2, "percent_of_heat": 4.6}, {"branch": 1, "at": "q = (0, 0, 1/3)", "equivalent_wavevectors": 2, "frequency_cm-1": 24, "speed_km_per_s": 3.4, "lifetime_ps": 23, "percent_of_heat": 3.8}, {"branch": 2, "at": "q = (0, 0, 1/3)", "equivalent_wavevectors": 2, "frequency_cm-1": 24, "speed_km_per_s": 3.4, "lifetime_ps": 23, "percent_of_heat": 3.8}, {"branch": 1, "at": "q = (1/5, 0, 0)", "equivalent_wavevectors": 4, "frequency_cm-1": 28, "speed_km_per_s": 3.3, "lifetime_ps": 9.0, "percent_of_heat": 3.2}], "heat_capacity_weighted_anharmonic_linewidth_percent_of_frequency": 4.3, "that_linewidth_without_four_phonon_scattering_percent": 2.5, "cubic_forces_at_classical_thermal_displacements_percent_of_harmonic": 22, "four_phonon_percent_of_heat_carrying_phonons_scattering": 16, "tunnelling_percent_of_conductivity": 33}, "structure": {"cell": {"a": 8.118, "c": 16.002}, "sites": [["Y", "2a", 0, 0, 0], ["Y", "4e", 0, 0, 0.3127], ["Y", "8h", 0.202, 0.4044, 0], ["Y", "16i", 0.0998, 0.7117, 0.1466], ["C", "4e", 0, 0, 0.1573], ["C", "4e", 0, 0, 0.4595], ["C", "8g", 0.3503, 0.8503, 0.25], ["C", "8h", 0.1058, 0.6954, 0], ["C", "16i", 0.0982, 0.3064, 0.3264]], "relaxed_in": "r²SCAN", "starting_structure": "a calculated one from the Materials Project"}, "ground_state": {"method": "r²SCAN", "program": "dft", "energy_above_hull_meV_per_atom": 0, "magnetic_order": "none"}, "notes_on_the_results": {"notes": ["The conductivity would be 18% higher without four-phonon scattering, and unchanged in the relaxation-time approximation.", "Our own correction for the longest sound waves, which phono3py's mesh samples poorly, gives 14% of the conductivity.", "Tunnelling isn't calculated again for the mean values without four-phonon scattering, with one isotope of each element and in grains, but is held at 0.61 W/(m K).", "By the fitted force constants, the lowest optical mode at Γ is 61 cm⁻¹, moving the atoms mostly perpendicular to c, with 88% of its kinetic energy on Y (43% on Y4 and 33% on Y3) and 12% on C; and the lowest mode of the waves that double the cell, at Z, is 36 cm⁻¹, moving the atoms mostly perpendicular to c, with 86% of its kinetic energy on Y (45% on Y4 and 24% on Y3) and 14% on C. Under 40 cm⁻¹ the fit can be off by tens of cm⁻¹, and can hide a weak instability.", "At 600 K its phonons are strongly damped. Heat then also shifts their frequencies, which is left out, and can change the value by a third or more.", "A separate calculation of its harmonic spectrum, by frozen waves, found no imaginary mode at its own wavevectors."]}, "run_times": {"this_property": ["Drawing of randomly displaced supercells: 5 s on 4 vCPUs (AMD EPYC).", "r²SCAN single point, 24 runs: from 3.2 min (210 atoms, 12 k-points) to 9.7 min (350 atoms, 10 k-points) on 16 vCPUs (AMD EPYC), summing to 2.4 h.", "phono3py and FourPhonon, phonon Boltzmann transport with three-phonon scattering and randomly sampled four-phonon processes, after a fit of force constants to given forces (70 atoms, 75 three-phonon q-points): 12 min on 16 vCPUs (AMD EPYC).", "Together these used 41 vCPU-hours."]}}